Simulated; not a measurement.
{"formula": "LaRh5Sn2", "space_group": "Immm", "property": "electric field gradients and quadrupole couplings", "method": {"name": "r²SCAN", "program": "dft", "known_error": "In our tests on 74 crystals, none a known magnet or with a U, 83 quadrupole couplings lay typically 10% from the measured ones, but small ones can be far off, and in four salts with nearly degenerate d orbitals Fe's Mössbauer splittings were mostly 1.6 to 3 times too large."}, "notes": ["The gradients are for atoms at rest. Vzz is the tensor's principal value of largest size. A coupling is the size of eQVzz/h, for the isotope's tabulated quadrupole moment Q (Stone, IAEA, INDC(NDS)-0833, 2021). A site's number counts its element's sites in the structure's order.", "Spin–orbit coupling is left out, which can move the gradients at and beside Sn. In our tests it moved some heavy elements' by next to nothing, and Bi's in Bi₂Se₃ by over half.", "The gradients are those of the magnetic state, whose order, uneven filling of the orbitals or slight distortion can give a site a gradient or an asymmetry that the structure's symmetry forbids. Where it makes a site's atoms differ, the largest is given. An NQR line leaves out the hyperfine field of that order, which would split it.", "The remaining notes are on the crystal's structure and ground state.", "The magnetic orders were compared without spin–orbit coupling, which is strong on Rh, and can change which is lowest."], "caution": "Some of these results are doubtful; see the notes after them.", "structure": {"cell": {"a": 3.992, "b": 6.924, "c": 10.879}, "sites": [["La", "2a", 0, 0, 0], ["Rh", "2d", 0.5, 0, 0.5], ["Rh", "8l", 0, 0.197, 0.3741], ["Sn", "4j", 0.5, 0, 0.2623]], "relaxed_in": "r²SCAN", "starting_structure": "a calculated one from the Alexandria database"}, "values": {"sites": {"La": {"Vzz_1e21_V_per_m2": 6.42, "asymmetry": 0.73, "Vzz_axis": "along c", "isotope": "139La", "quadrupole_coupling_size_MHz": 32.0, "highest_NQR_line_MHz": 6.46}, "Rh1": {"Vzz_1e21_V_per_m2": -7.31, "asymmetry": 0.67}, "Rh2": {"Vzz_1e21_V_per_m2": -2.44, "asymmetry": 0.27}, "Sn": {"Vzz_1e21_V_per_m2": 10.2, "asymmetry": 0.17}}}, "ground_state": {"method": "r²SCAN", "program": "dft", "energy_above_hull_meV_per_atom": 137, "magnetic_order": "antiferromagnetic"}, "notes_on_the_results": {"notes": ["At Rh1, Rh2 and Sn, a coarser mesh of k-points may change the gradient by up to a quarter, or by 0.04 × 10²¹ V/m² where it is small.", "The remaining notes are on the crystal's structure and ground state.", "DFT often gives a metal weak moments that the real one lacks, so this one's may not be real."]}, "run_times": {"this_property": ["r²SCAN single point with electric field gradients, 2 runs (16 atoms, spin-polarised): 43 s (324 k-points) and 48 s (640 k-points) on 16 vCPUs."]}}